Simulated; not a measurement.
{"formula": "HgS", "space_group": "F-43m", "property": "point defect", "of": {"defect": "F on S's site"}, "method": {"name": "HSE06 supercell at one k-point, with the atoms held where r²SCAN+rVV10 left them after a search in PBEsol, and corrected for its size", "program": "VASP 6.6.1, with our DFT code for the band gap and the permittivities, and pydefect 0.10.1 for the correction", "known_error": "Twenty donors' levels were 0.13 eV from measured ones on average, but the eight deeper than 0.1 eV were 0.3 off and the worst 1.2; those tests had no host whose gap r²SCAN closes."}, "notes": ["A shallow level's depth isn't the hybrid's own, since the model takes its mass and permittivity from the study in r²SCAN.", "The remaining notes are on the crystal's structure and ground state.", "A real form can lie above another if it is made at high pressure or temperature. DFT can also misrank two forms, as r²SCAN puts rutile above anatase, and hcp Co above bcc."], "caution": "Some of these results are doubtful; see the notes after them.", "structure": {"cell": {"a": 5.895}, "sites": [["Hg", "4a", 0, 0, 0], ["S", "4c", 0.25, 0.25, 0.25]], "relaxed_in": "r²SCAN+rVV10", "starting_structure": "a measured one from the Crystallography Open Database"}, "values": {"host_band_gap_eV": 0.39, "stable_charges": [1, 0], "transition_levels": [{"charges": "+1/0", "above_valence_band_eV": 0.39, "below_conduction_band_eV": 0.0, "kind": "shallow donor"}]}, "ground_state": {"method": "r²SCAN+rVV10", "program": "our DFT code", "energy_above_hull_meV_per_atom": 42, "magnetic_order": "none"}, "notes_on_the_results": {"notes": ["Charges from +1 to −1 were calculated, in a supercell of 54 atoms whose images lie 12.5 Å apart. There, at one mean-value k-point, away from Γ, VASP relaxed nine defect structures with PBEsol, and then, with r²SCAN+rVV10, the best at each charge that the defect held. A relaxation stops, often at its first step in the second functional, once it is predicted to gain under 4 meV more in the first or 8 meV in the second, and that gain is counted. One that runs out of steps may have up to 50 meV left. The size correction (after Kumagai and Oba) uses a static permittivity of 18.9, from our DFT code's perturbation theory with r²SCAN. That functional gives this crystal next to no gap, so the permittivity is a rough one, from a coarse k-mesh that avoids the points of high symmetry, and with the response to a field in HSE06.", "VASP then ran HSE06 on two of the defect's structures and on the perfect cell, with the atoms held. Those are the states that were stable in r²SCAN or might become so, and the hybrid hasn't tested any other charge. The valence-band top is the perfect cell's highest level, moved by r²SCAN's step from its k-point to the true top, and the gap of 0.4 eV is HSE06's by our DFT code. Spin–orbit coupling is left out, and may narrow that gap by up to a few tenths of an eV.", "As the Fermi level rises through the gap, the defect's charge goes from +1 to 0. (+1/0) is shallow: no deeper state of its electron was found, and a hydrogen-like model with a calculated band mass of 0.078 free-electron masses binds it by under 0.01 eV. No negative state was found to be stable in the gap.", "Counting from the valence-band top, the study from r²SCAN+rVV10's energies, in the same gap, has (+1/0) shallow, under 0.01 eV from the conduction-band bottom by a hydrogen-like model.", "At a charge of +1, it has 2 Hg at 2.33 Å, where S had 4 Hg at 2.55 Å (of which 2 Hg are now 3.24 to 3.37 Å away), and lies 0.4 Å off the site.", "In HSE06 some of the charge is in a band at a charge of 0, so that state is left out.", "At a charge of −1 the extra electrons spread widely from each of the search's usual starting structures that settled in PBEsol, whose conduction band lies too low. So four distorted starting structures were relaxed again at a k-point where that band lies 0.70 eV higher. The lowest structure that kept those electrons localised was relaxed in r²SCAN+rVV10 at the usual k-point, and kept them there too.", "These further numbers aren't settled. A state at a charge of 0 isn't counted, since some of the charge is in a band. If it is counted, then by HSE06's own states, at +1 and 0, (+1/0) lies 1.12 eV inside the conduction band. The energy of so spread an electron depends on the cell. At its one k-point, the perfect crystal's lowest empty level lies 1.36 eV above the conduction-band bottom, and the electron gains up to 0.09 eV by exchange with itself.", "With so narrow a gap in r²SCAN the bands are far from parabolic, so the band mass is rough, and so is a shallow level's depth. Only the nearest neighbours are listed, so longer bonds may be left out.", "In r²SCAN+rVV10 the crystal's bands meet or nearly do, so its step to the valence-band top is rough.", "The remaining notes are on the crystal's structure and ground state.", "The crystal lies 42 meV per atom above another structure of this formula, a measured one (COD 9012082) in space group P3_221.", "The ground state's bands, in r²SCAN+rVV10, touch or overlap only slightly, and that functional can close a real gap."]}, "run_times": {"this_property": ["Our DFT code, r²SCAN single point, 2 runs (2 atoms): 3 s (6×6×6 k-mesh) and 6 s (16×16×16 k-mesh) on 4 vCPUs (AMD EPYC).", "Our DFT code, r²SCAN single point with band energies, 4 runs (2 atoms): from 3 s (1,024 k-points, bands at 2 k-points) to 8 s (1,024 k-points, bands at 413 k-points) on 4 vCPUs (AMD EPYC), summing to 21 s.", "Our DFT code, HSE06 single point (2 atoms, 7×7×7 k-mesh): 6 s on 16 vCPUs (AMD EPYC).", "Our DFT code, HSE06 single point with band energies, 2 runs (2 atoms, 7×7×7 k-mesh, bands at 2 k-points): 10 to 11 s each on 16 vCPUs (AMD EPYC).", "Our DFT code, r²SCAN DFPT permittivity and Born charges with their ground state, stopped by an error (2 atoms, 6×6×6 k-mesh): 4 s on 16 vCPUs (AMD EPYC).", "Our DFT code, HSE06 DFPT permittivity and Born charges with their ground state (2 atoms, 6×6×6 k-mesh): 3.8 min on 16 vCPUs (AMD EPYC).", "Our DFT code, r²SCAN DFPT Γ-point phonons with their ground state (2 atoms, 6×6×6 k-mesh): 19 s on 4 vCPUs (AMD EPYC).", "pydefect, finite-size charge corrections, 10 runs: 2 to 3 s each on 4 vCPUs, summing to 26 s.", "Its runs, timed or not, include those on the perfect crystal, and the semilocal search for the defect's structures."]}}